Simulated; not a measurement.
{"material": "amorphous Zn₀.₈Al₀.₂O₁.₁ on GaN", "family": "amorphous insulators on GaN and silicon carbide", "design": {"channel": "GaN", "host": "Zn", "guest": "Al", "share": 0.2, "nitrogen": 0}, "what": "one periodic stack of amorphous Zn₀.₈Al₀.₂O₁.₁ and GaN(0001), with two interfaces", "formula": "Al14Ga120Zn56H18N120O86", "method": "Quenched from the melt with the learned potential PET-MAD, and partly relaxed in r²SCAN with the channel's inner planes held. The barriers use this stack's line-up, HSE06 edges for the channel, and dielectric-dependent PBE0 edges for the vibrating glass. The channel is two mirrored halves, whose backs are capped with hydrogen and face each other across a gap.", "check_against_measurements": {"summary": "Barriers for holes were compared with 18 photoemission values from three groups, mostly of simple oxides on GaN. A change of insulator within one group's values was 0.63 eV off, against 1.03 eV for predicting no change, but among the metal oxides alone it was hardly better than predicting no change. Barriers for electrons failed the same check (1.6 eV off, no better than no change), and oxynitrides, the interface's own dipole and the other properties are unchecked.", "properties": {"barrier for holes": {"bar": "missed, with an error in a change of 0.63 eV, where 0.5 was allowed and predicting no change gives 1.03", "least_change_taken_as_resolved": "0.65 eV"}}, "failed": {"barrier for electrons": "an error in a change of 1.63 eV, against a bar of 0.50 and 1.60 for predicting no change"}}, "known_limit": "Against 12 measured cases on GaN and SiC, ten of this method's conduction edges were within about 0.8 eV, as often high as low. MgO's was about 3 eV too low, and that of an oxide of Al and Ti 1.5 eV too high. So a change in the barrier for electrons between insulators was no better than predicting none.", "caveats": ["By our own rule, a cell is partly crystallised if its cations' strongest Bragg peak is over half a perfect crystal's. Glassy ones have 0.15 to 0.4 of it, and some lie between.", "The hybrid's gaps of these glasses can miss those of real films by about 2 eV either way. Silica's is 9.9 eV against a measured 8.9 (Afanas'ev and Stesmans, 2000), and MgO's barriers on GaN are 2.3 eV for holes and 0.1 for electrons, against a measured 1.2 and 2.8 (Supardan and colleagues, 2019)."], "against_photoemission": "This very pair wasn't compared. In the check's ZnO on GaN, the barrier for holes is 0.71 eV below one group's measured value. This design may miss by another amount.", "quench_ps": 14.7, "partly_crystallised": false, "strongest_bragg_peak_of_the_cations": 0.272, "barriers_ev": {"electrons": 0.239, "holes": 0.529}, "r2scan_gap_at_one_k_point_ev": 1.641, "largest_force_left_ev_angstrom": 0.051, "structure_from_learned_potential": {"lattice_angstrom": [[9.567, 5.524, 0.0], [-9.567, 5.524, 0.0], [0.0, 0.0, 49.073]], "sites_fractional": [["Ga", 0.0036, 0.5081, 0.5724], ["Ga", 0.1694, 0.8373, 0.572], ["Ga", 0.002, 0.0048, 0.5716], ["Ga", 0.1688, 0.3425, 0.5729], ["Ga", 0.3387, 0.6718, 0.5725], ["Ga", 0.3325, 0.1698, 0.5709], ["Ga", 0.5056, 0.5053, 0.571], ["Ga", 0.6695, 0.8393, 0.5712], ["Ga", 0.5022, 0.0052, 0.5725], ["Ga", 0.6701, 0.3366, 0.5699], ["Ga", 0.8393, 0.6712, 0.5715], ["Ga", 0.8341, 0.1695, 0.5703], ["N", 0.1715, 0.6714, 0.559], ["N", 0.3345, 0.0039, 0.5588], ["N", 0.1672, 0.1741, 0.5592], ["N", 0.3369, 0.5035, 0.5589], ["N", 0.5036, 0.8388, 0.5588], ["N", 0.5009, 0.3361, 0.5584], ["N", 0.6722, 0.6728, 0.559], ["N", 0.8357, 0.0034, 0.558], ["N", 0.6675, 0.1683, 0.5579], ["N", 0.8372, 0.5049, 0.5582], ["N", 0.0038, 0.8394, 0.5587], ["N", 0.0019, 0.3399, 0.5595], ["Ga", 0.1675, 0.6673, 0.5192], ["Ga", 0.3335, 0.0002, 0.519], ["Ga", 0.1666, 0.1679, 0.5191], ["Ga", 0.3335, 0.5003, 0.5191], ["Ga", 0.5003, 0.834, 0.5191], ["Ga", 0.4999, 0.3336, 0.5186], ["Ga", 0.6677, 0.6676, 0.5189], ["Ga", 0.8336, 0.0001, 0.5185], ["Ga", 0.6662, 0.1661, 0.5185], ["Ga", 0.8343, 0.5008, 0.5186], ["Ga", 0.0007, 0.8343, 0.5189], ["Ga", 0.0007, 0.3346, 0.5192], ["N", 0.0, 0.5, 0.5058], ["N", 0.1667, 0.8333, 0.5058], ["N", 0.0, 0.0, 0.5058], ["N", 0.1667, 0.3333, 0.5058], ["N", 0.3333, 0.6667, 0.5058], ["N", 0.3333, 0.1667, 0.5058], ["N", 0.5, 0.5, 0.5058], ["N", 0.6667, 0.8333, 0.5058], ["N", 0.5, 0.0, 0.5058], ["N", 0.6667, 0.3333, 0.5058], ["N", 0.8333, 0.6667, 0.5058], ["N", 0.8333, 0.1667, 0.5058], ["Ga", 0.0, 0.5, 0.4659], ["Ga", 0.1667, 0.8333, 0.4659], ["Ga", 0.0, 0.0, 0.4659], ["Ga", 0.1667, 0.3333, 0.4659], ["Ga", 0.3333, 0.6667, 0.4659], ["Ga", 0.3333, 0.1667, 0.4659], ["Ga", 0.5, 0.5, 0.4659], ["Ga", 0.6667, 0.8333, 0.4659], ["Ga", 0.5, 0.0, 0.4659], ["Ga", 0.6667, 0.3333, 0.4659], ["Ga", 0.8333, 0.6667, 0.4659], ["Ga", 0.8333, 0.1667, 0.4659], ["N", 0.1667, 0.6667, 0.4529], ["N", 0.3333, 1.0, 0.4529], ["N", 0.1667, 0.1667, 0.4529], ["N", 0.3333, 0.5, 0.4529], ["N", 0.5, 0.8333, 0.4529], ["N", 0.5, 0.3333, 0.4529], ["N", 0.6667, 0.6667, 0.4529], ["N", 0.8333, 1.0, 0.4529], ["N", 0.6667, 0.1667, 0.4529], ["N", 0.8333, 0.5, 0.4529], ["N", 0.0, 0.8333, 0.4529], ["N", 1.0, 0.3333, 0.4529], ["Ga", 0.1667, 0.6667, 0.413], ["Ga", 0.3333, 1.0, 0.413], ["Ga", 0.1667, 0.1667, 0.413], ["Ga", 0.3333, 0.5, 0.413], ["Ga", 0.5, 0.8333, 0.413], ["Ga", 0.5, 0.3333, 0.413], ["Ga", 0.6667, 0.6667, 0.413], ["Ga", 0.8333, 1.0, 0.413], ["Ga", 0.6667, 0.1667, 0.413], ["Ga", 0.8333, 0.5, 0.413], ["Ga", 0.0, 0.8333, 0.413], ["Ga", 1.0, 0.3333, 0.413], ["N", 0.0, 0.5, 0.3999], ["N", 0.1667, 0.8333, 0.3999], ["N", 0.0, 0.0, 0.3999], ["N", 0.1667, 0.3333, 0.3999], ["N", 0.3333, 0.6667, 0.3999], ["N", 0.3333, 0.1667, 0.3999], ["N", 0.5, 0.5, 0.3999], ["N", 0.6667, 0.8333, 0.3999], ["N", 0.5, 0.0, 0.3999], ["N", 0.6667, 0.3333, 0.3999], ["N", 0.8333, 0.6667, 0.3999], ["N", 0.8333, 0.1667, 0.3999], ["Ga", 0.0, 0.5, 0.3601], ["Ga", 0.1667, 0.8333, 0.3601], ["Ga", 0.0, 0.0, 0.3601], ["Ga", 0.1667, 0.3333, 0.3601], ["Ga", 0.3333, 0.6667, 0.3601], ["Ga", 0.3333, 0.1667, 0.3601], ["Ga", 0.5, 0.5, 0.3601], ["Ga", 0.6667, 0.8333, 0.3601], ["Ga", 0.5, 0.0, 0.3601], ["Ga", 0.6667, 0.3333, 0.3601], ["Ga", 0.8333, 0.6667, 0.3601], ["Ga", 0.8333, 0.1667, 0.3601], ["N", 0.1667, 0.6667, 0.347], ["N", 0.3333, 1.0, 0.347], ["N", 0.1667, 0.1667, 0.347], ["N", 0.3333, 0.5, 0.347], ["N", 0.5, 0.8333, 0.347], ["N", 0.5, 0.3333, 0.347], ["N", 0.6667, 0.6667, 0.347], ["N", 0.8333, 1.0, 0.347], ["N", 0.6667, 0.1667, 0.347], ["N", 0.8333, 0.5, 0.347], ["N", 0.0, 0.8333, 0.347], ["N", 1.0, 0.3333, 0.347], ["H", 0.3333, 1.0, 0.3262], ["H", 0.1667, 0.1667, 0.3262], ["H", 0.3333, 0.5, 0.3262], ["H", 0.5, 0.8333, 0.3262], ["H", 0.6667, 0.6667, 0.3262], ["H", 0.6667, 0.1667, 0.3262], ["H", 0.8333, 0.5, 0.3262], ["H", 0.0, 0.8333, 0.3262], ["H", 1.0, 0.3333, 0.3262], ["Ga", 0.9981, 0.4968, 0.0005], ["Ga", 0.1665, 0.8312, 0.001], ["Ga", 0.9991, 0.9977, 0.0013], ["Ga", 0.1644, 0.3314, 0.0006], ["Ga", 0.3317, 0.6656, 0.0007], ["Ga", 0.3335, 0.1647, 0.9997], ["Ga", 0.4975, 0.4959, 0.9993], ["Ga", 0.6653, 0.8305, 0.0007], ["Ga", 0.4969, 0.9963, 0.002], ["Ga", 0.6642, 0.3304, 0.9994], ["Ga", 0.8316, 0.664, 0.0005], ["Ga", 0.8324, 0.1631, 0.0007], ["N", 0.1645, 0.6636, 0.0136], ["N", 0.3311, 0.9989, 0.0139], ["N", 0.1659, 0.165, 0.013], ["N", 0.3325, 0.4984, 0.0126], ["N", 0.4996, 0.8301, 0.0137], ["N", 0.4997, 0.3321, 0.0128], ["N", 0.6636, 0.6623, 0.0128], ["N", 0.8324, 0.9975, 0.0137], ["N", 0.6662, 0.1652, 0.0127], ["N", 0.8299, 0.4967, 0.013], ["N", 0.9988, 0.8308, 0.013], ["N", 0.9977, 0.3293, 0.0135], ["Ga", 0.1664, 0.6662, 0.0531], ["Ga", 0.3329, 0.0002, 0.0533], ["Ga", 0.167, 0.1667, 0.0529], ["Ga", 0.3337, 0.5, 0.0528], ["Ga", 0.5001, 0.8327, 0.0533], ["Ga", 0.5002, 0.3334, 0.0527], ["Ga", 0.6661, 0.6658, 0.0528], ["Ga", 0.8332, 0.9998, 0.0533], ["Ga", 0.667, 0.1671, 0.0529], ["Ga", 0.8328, 0.4994, 0.0528], ["Ga", 0.9999, 0.8329, 0.0531], ["Ga", 0.9998, 0.3329, 0.0531], ["N", 0.0, 0.5, 0.066], ["N", 0.1667, 0.8333, 0.066], ["N", 0.0, 0.0, 0.066], ["N", 0.1667, 0.3333, 0.066], ["N", 0.3333, 0.6667, 0.066], ["N", 0.3333, 0.1667, 0.066], ["N", 0.5, 0.5, 0.066], ["N", 0.6667, 0.8333, 0.066], ["N", 0.5, 0.0, 0.066], ["N", 0.6667, 0.3333, 0.066], ["N", 0.8333, 0.6667, 0.066], ["N", 0.8333, 0.1667, 0.066], ["Ga", 0.0, 0.5, 0.1058], ["Ga", 0.1667, 0.8333, 0.1058], ["Ga", 0.0, 0.0, 0.1058], ["Ga", 0.1667, 0.3333, 0.1058], ["Ga", 0.3333, 0.6667, 0.1058], ["Ga", 0.3333, 0.1667, 0.1058], ["Ga", 0.5, 0.5, 0.1058], ["Ga", 0.6667, 0.8333, 0.1058], ["Ga", 0.5, 0.0, 0.1058], ["Ga", 0.6667, 0.3333, 0.1058], ["Ga", 0.8333, 0.6667, 0.1058], ["Ga", 0.8333, 0.1667, 0.1058], ["N", 0.1667, 0.6667, 0.1189], ["N", 0.3333, 1.0, 0.1189], ["N", 0.1667, 0.1667, 0.1189], ["N", 0.3333, 0.5, 0.1189], ["N", 0.5, 0.8333, 0.1189], ["N", 0.5, 0.3333, 0.1189], ["N", 0.6667, 0.6667, 0.1189], ["N", 0.8333, 1.0, 0.1189], ["N", 0.6667, 0.1667, 0.1189], ["N", 0.8333, 0.5, 0.1189], ["N", 0.0, 0.8333, 0.1189], ["N", 1.0, 0.3333, 0.1189], ["Ga", 0.1667, 0.6667, 0.1588], ["Ga", 0.3333, 1.0, 0.1588], ["Ga", 0.1667, 0.1667, 0.1588], ["Ga", 0.3333, 0.5, 0.1588], ["Ga", 0.5, 0.8333, 0.1588], ["Ga", 0.5, 0.3333, 0.1588], ["Ga", 0.6667, 0.6667, 0.1588], ["Ga", 0.8333, 1.0, 0.1588], ["Ga", 0.6667, 0.1667, 0.1588], ["Ga", 0.8333, 0.5, 0.1588], ["Ga", 0.0, 0.8333, 0.1588], ["Ga", 1.0, 0.3333, 0.1588], ["N", 0.0, 0.5, 0.1718], ["N", 0.1667, 0.8333, 0.1718], ["N", 0.0, 0.0, 0.1718], ["N", 0.1667, 0.3333, 0.1718], ["N", 0.3333, 0.6667, 0.1718], ["N", 0.3333, 0.1667, 0.1718], ["N", 0.5, 0.5, 0.1718], ["N", 0.6667, 0.8333, 0.1718], ["N", 0.5, 0.0, 0.1718], ["N", 0.6667, 0.3333, 0.1718], ["N", 0.8333, 0.6667, 0.1718], ["N", 0.8333, 0.1667, 0.1718], ["Ga", 0.0, 0.5, 0.2117], ["Ga", 0.1667, 0.8333, 0.2117], ["Ga", 0.0, 0.0, 0.2117], ["Ga", 0.1667, 0.3333, 0.2117], ["Ga", 0.3333, 0.6667, 0.2117], ["Ga", 0.3333, 0.1667, 0.2117], ["Ga", 0.5, 0.5, 0.2117], ["Ga", 0.6667, 0.8333, 0.2117], ["Ga", 0.5, 0.0, 0.2117], ["Ga", 0.6667, 0.3333, 0.2117], ["Ga", 0.8333, 0.6667, 0.2117], ["Ga", 0.8333, 0.1667, 0.2117], ["N", 0.1667, 0.6667, 0.2247], ["N", 0.3333, 1.0, 0.2247], ["N", 0.1667, 0.1667, 0.2247], ["N", 0.3333, 0.5, 0.2247], ["N", 0.5, 0.8333, 0.2247], ["N", 0.5, 0.3333, 0.2247], ["N", 0.6667, 0.6667, 0.2247], ["N", 0.8333, 1.0, 0.2247], ["N", 0.6667, 0.1667, 0.2247], ["N", 0.8333, 0.5, 0.2247], ["N", 0.0, 0.8333, 0.2247], ["N", 1.0, 0.3333, 0.2247], ["H", 0.3333, 1.0, 0.2455], ["H", 0.1667, 0.1667, 0.2455], ["H", 0.3333, 0.5, 0.2455], ["H", 0.5, 0.8333, 0.2455], ["H", 0.6667, 0.6667, 0.2455], ["H", 0.6667, 0.1667, 0.2455], ["H", 0.8333, 0.5, 0.2455], ["H", 0.0, 0.8333, 0.2455], ["H", 1.0, 0.3333, 0.2455], ["O", 0.7194, 0.1421, 0.7576], ["O", 0.1626, 0.7881, 0.8256], ["Zn", 0.0107, 0.9477, 0.7303], ["O", 0.9242, 0.7987, 0.8071], ["O", 0.9872, 0.8158, 0.9075], ["Zn", 0.821, 0.1299, 0.8953], ["Zn", 0.3046, 0.667, 0.8959], ["Al", 0.5061, 0.7322, 0.8496], ["Zn", 0.9912, 0.9812, 0.7913], ["O", 0.195, 0.02, 0.8632], ["Zn", 0.981, 0.6494, 0.8886], ["Zn", 0.4773, 0.8196, 0.7271], ["Zn", 0.7479, 0.6798, 0.8262], ["Al", 0.2328, 0.8634, 0.7377], ["Zn", 0.63, 0.3882, 0.7184], ["O", 0.8579, 0.6794, 0.6095], ["O", 0.2615, 0.4013, 0.811], ["Zn", 0.4809, 0.5021, 0.8921], ["O", 0.9992, 0.3266, 0.7655], ["O", 0.7212, 0.7122, 0.6634], ["Al", 0.1485, 0.315, 0.895], ["O", 0.208, 0.0111, 0.7368], ["Zn", 0.8021, 0.8083, 0.893], ["O", 0.638, 0.0924, 0.9103], ["Zn", 0.5191, 0.1544, 0.6764], ["O", 0.4085, 0.278, 0.8375], ["Zn", 0.6025, 0.5101, 0.669], ["Al", 0.834, 0.9892, 0.9489], ["O", 0.7035, 0.3292, 0.8543], ["O", 0.9772, 0.4744, 0.9639], ["Al", 0.8176, 0.9833, 0.8402], ["O", 0.1015, 0.7276, 0.7577], ["O", 0.5837, 0.5136, 0.8107], ["O", 0.892, 0.9649, 0.7579], ["Zn", 0.9359, 0.6093, 0.7349], ["O", 0.9469, 0.1797, 0.7064], ["Zn", 0.1784, 0.9429, 0.6836], ["Zn", 0.6847, 0.3853, 0.8899], ["Zn", 0.8313, 0.494, 0.9465], ["Zn", 0.3668, 0.1507, 0.8005], ["O", 0.5943, 0.5939, 0.7511], ["Zn", 0.8296, 0.3463, 0.7701], ["O", 0.765, 0.4468, 0.7467], ["Zn", 0.6331, 0.1347, 0.844], ["Zn", 0.7496, 0.1028, 0.7185], ["O", 0.8807, 0.7447, 0.7236], ["Zn", 0.0651, 0.346, 0.7264], ["Zn", 0.0318, 0.8455, 0.8447], ["Al", 0.8332, 0.3863, 0.686], ["O", 0.6532, 0.6411, 0.9074], ["Zn", 0.5305, 0.0905, 0.7681], ["O", 0.8981, 0.3545, 0.6563], ["Al", 0.0081, 0.6842, 0.6242], ["O", 0.835, 0.6634, 0.9623], ["Zn", 0.4857, 0.8431, 0.6278], ["O", 0.1532, 0.2144, 0.6634], ["O", 0.9939, 0.0286, 0.6091], ["O", 0.1778, 0.1857, 0.9097], ["O", 0.3532, 0.8455, 0.9159], ["O", 0.4083, 0.9227, 0.7465], ["O", 0.9888, 0.4956, 0.7065], ["O", 0.4917, 0.3221, 0.9009], ["Al", 0.1055, 0.6394, 0.6839], ["O", 0.6849, 0.2229, 0.6981], ["O", 0.6938, 0.8371, 0.9634], ["O", 0.8254, 0.1403, 0.9619], ["O", 0.5048, 0.8012, 0.8818], ["O", 0.3624, 0.7313, 0.8337], ["O", 0.1617, 0.3363, 0.9625], ["O", 0.049, 0.4863, 0.8274], ["Zn", 0.6043, 0.3465, 0.8229], ["Zn", 0.8687, 0.1182, 0.7729], ["O", 0.5283, 0.5118, 0.6091], ["Zn", 0.0141, 0.8181, 0.9454], ["Zn", 0.062, 0.3215, 0.8288], ["O", 0.0201, 0.9636, 0.6901], ["O", 0.7564, 0.4957, 0.6874], ["Zn", 0.0829, 0.4454, 0.6361], ["O", 0.1924, 0.5806, 0.6634], ["Al", 0.8386, 0.0163, 0.6222], ["O", 0.2349, 0.3382, 0.7417], ["O", 0.8771, 0.6435, 0.8531], ["O", 0.9188, 0.0992, 0.8126], ["O", 0.4412, 0.342, 0.7126], ["Zn", 0.1875, 0.3677, 0.7768], ["O", 0.1865, 0.7902, 0.7046], ["Zn", 0.167, 0.1668, 0.9479], ["O", 0.3661, 0.6307, 0.7177], ["Zn", 0.3769, 0.6426, 0.6782], ["O", 0.5073, 0.8288, 0.6652], ["O", 0.769, 0.4153, 0.8002], ["O", 0.3224, 0.1686, 0.6094], ["O", 0.1777, 0.83, 0.9632], ["O", 0.6917, 0.8553, 0.61], ["Zn", 0.1789, 0.1548, 0.8396], ["O", 0.8429, 0.9813, 0.9141], ["O", 0.3435, 0.0187, 0.664], ["O", 0.4851, 0.9963, 0.6098], ["O", 0.5055, 0.3093, 0.6599], ["Al", 0.3328, 0.8341, 0.9506], ["O", 0.332, 0.1769, 0.9626], ["O", 0.4559, 0.0272, 0.8665], ["O", 0.4752, 0.2459, 0.7683], ["O", 0.1567, 0.8322, 0.61], ["Zn", 0.0677, 0.0072, 0.8925], ["O", 0.654, 0.3178, 0.9606], ["Zn", 0.6656, 0.6649, 0.9454], ["O", 0.2958, 0.4847, 0.9069], ["O", 0.9928, 0.9975, 0.9625], ["O", 0.1767, 0.0852, 0.8036], ["Zn", 0.1634, 0.1827, 0.625], ["Zn", 0.0563, 0.7542, 0.7921], ["O", 0.3628, 0.6705, 0.6093], ["Zn", 0.3252, 0.5097, 0.9471], ["Zn", 0.8776, 0.7236, 0.684], ["Al", 0.9927, 0.1032, 0.6795], ["Al", 0.1793, 0.6475, 0.8404], ["Zn", 0.6356, 0.4701, 0.7728], ["Zn", 0.6985, 0.6877, 0.6239], ["Zn", 0.3225, 0.9956, 0.6254], ["Zn", 0.3232, 0.2113, 0.7416], ["Zn", 0.7881, 0.2912, 0.6252], ["Zn", 0.4222, 0.5048, 0.7311], ["O", 0.7599, 0.0818, 0.8578], ["O", 0.0043, 0.5302, 0.6103], ["Zn", 0.3643, 0.5155, 0.6264], ["Zn", 0.5056, 0.3267, 0.6215], ["O", 0.4811, 0.9817, 0.9649], ["O", 0.1769, 0.3618, 0.6117], ["O", 0.0149, 0.6965, 0.6606], ["O", 0.8267, 0.1566, 0.608], ["Zn", 0.486, 0.3172, 0.9419], ["Zn", 0.641, 0.1388, 0.9471], ["Zn", 0.8752, 0.4834, 0.8347], ["O", 0.6728, 0.8959, 0.7169], ["O", 0.4568, 0.5539, 0.8552], ["Zn", 0.3848, 0.1602, 0.8744], ["O", 0.9911, 0.2936, 0.9078], ["Zn", 0.7313, 0.7779, 0.7399], ["Zn", 0.6845, 0.8614, 0.6766], ["O", 0.4988, 0.0792, 0.8102], ["O", 0.6717, 0.8123, 0.8335], ["O", 0.4178, 0.5016, 0.6634], ["O", 0.8478, 0.4887, 0.909], ["Zn", 0.3656, 0.9176, 0.8317], ["Al", 0.4976, 0.9487, 0.894], ["Zn", 0.992, 0.3349, 0.9448], ["O", 0.1324, 0.2742, 0.8602], ["Zn", 0.3384, 0.3071, 0.6775], ["O", 0.8454, 0.0227, 0.6577], ["O", 0.6663, 0.3303, 0.607], ["O", 0.4927, 0.4963, 0.9604], ["Al", 0.4176, 0.4406, 0.8274], ["O", 0.3309, 0.6779, 0.9627], ["O", 0.1476, 0.6447, 0.8756], ["O", 0.9145, 0.9311, 0.8615]]}, "structure_after_r2scan": {"lattice_angstrom": [[9.567, 5.524, 0.0], [-9.567, 5.524, 0.0], [0.0, 0.0, 49.073]], "sites_fractional": [["Ga", 0.0032, 0.5068, 0.5724], ["Ga", 0.1691, 0.8364, 0.5722], ["Ga", 0.0014, 0.0038, 0.5715], ["Ga", 0.1681, 0.3414, 0.573], ["Ga", 0.3384, 0.6707, 0.5725], ["Ga", 0.3317, 0.1685, 0.5708], ["Ga", 0.5051, 0.5044, 0.571], ["Ga", 0.6692, 0.8383, 0.5712], ["Ga", 0.5013, 0.0036, 0.5726], ["Ga", 0.6698, 0.3354, 0.57], ["Ga", 0.839, 0.6701, 0.5716], ["Ga", 0.8334, 0.1684, 0.5705], ["N", 0.1713, 0.6707, 0.559], ["N", 0.334, 0.0028, 0.5588], ["N", 0.1668, 0.1732, 0.559], ["N", 0.3365, 0.5026, 0.5588], ["N", 0.5034, 0.8379, 0.5587], ["N", 0.5006, 0.3351, 0.5584], ["N", 0.672, 0.6719, 0.559], ["N", 0.8353, 0.0028, 0.5579], ["N", 0.667, 0.167, 0.558], ["N", 0.8368, 0.5039, 0.5581], ["N", 0.0036, 0.8385, 0.5587], ["N", 0.0013, 0.3387, 0.5595], ["Ga", 0.1675, 0.6673, 0.5193], ["Ga", 0.3334, 0.9999, 0.5191], ["Ga", 0.1665, 0.1679, 0.5191], ["Ga", 0.3334, 0.5002, 0.5192], ["Ga", 0.5003, 0.834, 0.5192], ["Ga", 0.4999, 0.3335, 0.5187], ["Ga", 0.6678, 0.6676, 0.519], ["Ga", 0.8335, 0.0001, 0.5186], ["Ga", 0.6662, 0.1659, 0.5187], ["Ga", 0.8343, 0.5008, 0.5187], ["Ga", 0.0007, 0.8342, 0.519], ["Ga", 0.0006, 0.3345, 0.5193], ["N", 0.0, 0.5, 0.5058], ["N", 0.1667, 0.8333, 0.5058], ["N", 0.0, 0.0, 0.5058], ["N", 0.1667, 0.3333, 0.5058], ["N", 0.3333, 0.6667, 0.5058], ["N", 0.3333, 0.1667, 0.5058], ["N", 0.5, 0.5, 0.5058], ["N", 0.6667, 0.8333, 0.5058], ["N", 0.5, 0.0, 0.5058], ["N", 0.6667, 0.3333, 0.5058], ["N", 0.8333, 0.6667, 0.5058], ["N", 0.8333, 0.1667, 0.5058], ["Ga", 0.0, 0.5, 0.4659], ["Ga", 0.1667, 0.8333, 0.4659], ["Ga", 0.0, 0.0, 0.4659], ["Ga", 0.1667, 0.3333, 0.4659], ["Ga", 0.3333, 0.6667, 0.4659], ["Ga", 0.3333, 0.1667, 0.4659], ["Ga", 0.5, 0.5, 0.4659], ["Ga", 0.6667, 0.8333, 0.4659], ["Ga", 0.5, 0.0, 0.4659], ["Ga", 0.6667, 0.3333, 0.4659], ["Ga", 0.8333, 0.6667, 0.4659], ["Ga", 0.8333, 0.1667, 0.4659], ["N", 0.1667, 0.6667, 0.4529], ["N", 0.3333, 1.0, 0.4529], ["N", 0.1667, 0.1667, 0.4529], ["N", 0.3333, 0.5, 0.4529], ["N", 0.5, 0.8333, 0.4529], ["N", 0.5, 0.3333, 0.4529], ["N", 0.6667, 0.6667, 0.4529], ["N", 0.8333, 1.0, 0.4529], ["N", 0.6667, 0.1667, 0.4529], ["N", 0.8333, 0.5, 0.4529], ["N", 0.0, 0.8333, 0.4529], ["N", 1.0, 0.3333, 0.4529], ["Ga", 0.1667, 0.6667, 0.413], ["Ga", 0.3333, 1.0, 0.413], ["Ga", 0.1667, 0.1667, 0.413], ["Ga", 0.3333, 0.5, 0.413], ["Ga", 0.5, 0.8333, 0.413], ["Ga", 0.5, 0.3333, 0.413], ["Ga", 0.6667, 0.6667, 0.413], ["Ga", 0.8333, 1.0, 0.413], ["Ga", 0.6667, 0.1667, 0.413], ["Ga", 0.8333, 0.5, 0.413], ["Ga", 0.0, 0.8333, 0.413], ["Ga", 1.0, 0.3333, 0.413], ["N", 0.0, 0.5, 0.3999], ["N", 0.1667, 0.8333, 0.3999], ["N", 0.0, 0.0, 0.3999], ["N", 0.1667, 0.3333, 0.3999], ["N", 0.3333, 0.6667, 0.3999], ["N", 0.3333, 0.1667, 0.3999], ["N", 0.5, 0.5, 0.3999], ["N", 0.6667, 0.8333, 0.3999], ["N", 0.5, 0.0, 0.3999], ["N", 0.6667, 0.3333, 0.3999], ["N", 0.8333, 0.6667, 0.3999], ["N", 0.8333, 0.1667, 0.3999], ["Ga", 0.0, 0.5, 0.3601], ["Ga", 0.1667, 0.8333, 0.3601], ["Ga", 0.0, 0.0, 0.3601], ["Ga", 0.1667, 0.3333, 0.3601], ["Ga", 0.3333, 0.6667, 0.3601], ["Ga", 0.3333, 0.1667, 0.3601], ["Ga", 0.5, 0.5, 0.3601], ["Ga", 0.6667, 0.8333, 0.3601], ["Ga", 0.5, 0.0, 0.3601], ["Ga", 0.6667, 0.3333, 0.3601], ["Ga", 0.8333, 0.6667, 0.3601], ["Ga", 0.8333, 0.1667, 0.3601], ["N", 0.1667, 0.6667, 0.347], ["N", 0.3333, 1.0, 0.347], ["N", 0.1667, 0.1667, 0.347], ["N", 0.3333, 0.5, 0.347], ["N", 0.5, 0.8333, 0.347], ["N", 0.5, 0.3333, 0.347], ["N", 0.6667, 0.6667, 0.347], ["N", 0.8333, 1.0, 0.347], ["N", 0.6667, 0.1667, 0.347], ["N", 0.8333, 0.5, 0.347], ["N", 0.0, 0.8333, 0.347], ["N", 1.0, 0.3333, 0.347], ["H", 0.3333, 1.0, 0.3262], ["H", 0.1667, 0.1667, 0.3262], ["H", 0.3333, 0.5, 0.3262], ["H", 0.5, 0.8333, 0.3262], ["H", 0.6667, 0.6667, 0.3262], ["H", 0.6667, 0.1667, 0.3262], ["H", 0.8333, 0.5, 0.3262], ["H", 0.0, 0.8333, 0.3262], ["H", 1.0, 0.3333, 0.3262], ["Ga", 0.9975, 0.4956, 0.0002], ["Ga", 0.1657, 0.8302, 0.0007], ["Ga", 0.9984, 0.9966, 0.001], ["Ga", 0.1635, 0.3304, 0.0004], ["Ga", 0.331, 0.6642, 0.0004], ["Ga", 0.3328, 0.1636, 0.9995], ["Ga", 0.4965, 0.4947, 0.9991], ["Ga", 0.6646, 0.8293, 0.0004], ["Ga", 0.4958, 0.9949, 0.0016], ["Ga", 0.6632, 0.3289, 0.9992], ["Ga", 0.8308, 0.6628, 0.0003], ["Ga", 0.8316, 0.1617, 0.0003], ["N", 0.1639, 0.6626, 0.0135], ["N", 0.3304, 0.9979, 0.0138], ["N", 0.1652, 0.164, 0.0129], ["N", 0.3318, 0.4974, 0.0126], ["N", 0.499, 0.8291, 0.0136], ["N", 0.4991, 0.331, 0.0128], ["N", 0.6631, 0.6614, 0.0128], ["N", 0.8318, 0.9964, 0.0136], ["N", 0.6654, 0.1637, 0.0126], ["N", 0.8294, 0.4955, 0.0129], ["N", 0.9984, 0.8299, 0.0129], ["N", 0.9968, 0.3282, 0.0133], ["Ga", 0.1663, 0.6661, 0.053], ["Ga", 0.3328, 0.0001, 0.0531], ["Ga", 0.1668, 0.1666, 0.0528], ["Ga", 0.3335, 0.4999, 0.0527], ["Ga", 0.5, 0.8326, 0.0531], ["Ga", 0.5001, 0.3333, 0.0526], ["Ga", 0.666, 0.6657, 0.0526], ["Ga", 0.8332, 0.9997, 0.0531], ["Ga", 0.6668, 0.1669, 0.0527], ["Ga", 0.8326, 0.4992, 0.0526], ["Ga", 0.9999, 0.8328, 0.0529], ["Ga", 0.9997, 0.3327, 0.0529], ["N", 0.0, 0.5, 0.066], ["N", 0.1667, 0.8333, 0.066], ["N", 0.0, 0.0, 0.066], ["N", 0.1667, 0.3333, 0.066], ["N", 0.3333, 0.6667, 0.066], ["N", 0.3333, 0.1667, 0.066], ["N", 0.5, 0.5, 0.066], ["N", 0.6667, 0.8333, 0.066], ["N", 0.5, 0.0, 0.066], ["N", 0.6667, 0.3333, 0.066], ["N", 0.8333, 0.6667, 0.066], ["N", 0.8333, 0.1667, 0.066], ["Ga", 0.0, 0.5, 0.1058], ["Ga", 0.1667, 0.8333, 0.1058], ["Ga", 0.0, 0.0, 0.1058], ["Ga", 0.1667, 0.3333, 0.1058], ["Ga", 0.3333, 0.6667, 0.1058], ["Ga", 0.3333, 0.1667, 0.1058], ["Ga", 0.5, 0.5, 0.1058], ["Ga", 0.6667, 0.8333, 0.1058], ["Ga", 0.5, 0.0, 0.1058], ["Ga", 0.6667, 0.3333, 0.1058], ["Ga", 0.8333, 0.6667, 0.1058], ["Ga", 0.8333, 0.1667, 0.1058], ["N", 0.1667, 0.6667, 0.1189], ["N", 0.3333, 1.0, 0.1189], ["N", 0.1667, 0.1667, 0.1189], ["N", 0.3333, 0.5, 0.1189], ["N", 0.5, 0.8333, 0.1189], ["N", 0.5, 0.3333, 0.1189], ["N", 0.6667, 0.6667, 0.1189], ["N", 0.8333, 1.0, 0.1189], ["N", 0.6667, 0.1667, 0.1189], ["N", 0.8333, 0.5, 0.1189], ["N", 0.0, 0.8333, 0.1189], ["N", 1.0, 0.3333, 0.1189], ["Ga", 0.1667, 0.6667, 0.1588], ["Ga", 0.3333, 1.0, 0.1588], ["Ga", 0.1667, 0.1667, 0.1588], ["Ga", 0.3333, 0.5, 0.1588], ["Ga", 0.5, 0.8333, 0.1588], ["Ga", 0.5, 0.3333, 0.1588], ["Ga", 0.6667, 0.6667, 0.1588], ["Ga", 0.8333, 1.0, 0.1588], ["Ga", 0.6667, 0.1667, 0.1588], ["Ga", 0.8333, 0.5, 0.1588], ["Ga", 0.0, 0.8333, 0.1588], ["Ga", 1.0, 0.3333, 0.1588], ["N", 0.0, 0.5, 0.1718], ["N", 0.1667, 0.8333, 0.1718], ["N", 0.0, 0.0, 0.1718], ["N", 0.1667, 0.3333, 0.1718], ["N", 0.3333, 0.6667, 0.1718], ["N", 0.3333, 0.1667, 0.1718], ["N", 0.5, 0.5, 0.1718], ["N", 0.6667, 0.8333, 0.1718], ["N", 0.5, 0.0, 0.1718], ["N", 0.6667, 0.3333, 0.1718], ["N", 0.8333, 0.6667, 0.1718], ["N", 0.8333, 0.1667, 0.1718], ["Ga", 0.0, 0.5, 0.2117], ["Ga", 0.1667, 0.8333, 0.2117], ["Ga", 0.0, 0.0, 0.2117], ["Ga", 0.1667, 0.3333, 0.2117], ["Ga", 0.3333, 0.6667, 0.2117], ["Ga", 0.3333, 0.1667, 0.2117], ["Ga", 0.5, 0.5, 0.2117], ["Ga", 0.6667, 0.8333, 0.2117], ["Ga", 0.5, 0.0, 0.2117], ["Ga", 0.6667, 0.3333, 0.2117], ["Ga", 0.8333, 0.6667, 0.2117], ["Ga", 0.8333, 0.1667, 0.2117], ["N", 0.1667, 0.6667, 0.2247], ["N", 0.3333, 1.0, 0.2247], ["N", 0.1667, 0.1667, 0.2247], ["N", 0.3333, 0.5, 0.2247], ["N", 0.5, 0.8333, 0.2247], ["N", 0.5, 0.3333, 0.2247], ["N", 0.6667, 0.6667, 0.2247], ["N", 0.8333, 1.0, 0.2247], ["N", 0.6667, 0.1667, 0.2247], ["N", 0.8333, 0.5, 0.2247], ["N", 0.0, 0.8333, 0.2247], ["N", 1.0, 0.3333, 0.2247], ["H", 0.3333, 1.0, 0.2455], ["H", 0.1667, 0.1667, 0.2455], ["H", 0.3333, 0.5, 0.2455], ["H", 0.5, 0.8333, 0.2455], ["H", 0.6667, 0.6667, 0.2455], ["H", 0.6667, 0.1667, 0.2455], ["H", 0.8333, 0.5, 0.2455], ["H", 0.0, 0.8333, 0.2455], ["H", 1.0, 0.3333, 0.2455], ["O", 0.7155, 0.1312, 0.7576], ["O", 0.157, 0.7799, 0.8261], ["Zn", 0.0087, 0.9425, 0.73], ["O", 0.918, 0.7874, 0.807], ["O", 0.9826, 0.8088, 0.9072], ["Zn", 0.8177, 0.1235, 0.8949], ["Zn", 0.2999, 0.661, 0.8955], ["Al", 0.5011, 0.7248, 0.8494], ["Zn", 0.9857, 0.9702, 0.7912], ["O", 0.188, 0.0123, 0.8631], ["Zn", 0.975, 0.6412, 0.8883], ["Zn", 0.4765, 0.8153, 0.727], ["Zn", 0.742, 0.6717, 0.8264], ["Al", 0.2322, 0.8573, 0.7376], ["Zn", 0.6374, 0.4386, 0.7208], ["O", 0.8576, 0.6772, 0.6094], ["O", 0.2565, 0.3924, 0.8111], ["Zn", 0.4764, 0.4937, 0.8919], ["O", 0.9941, 0.316, 0.7656], ["O", 0.7204, 0.7071, 0.6633], ["Al", 0.1442, 0.309, 0.8948], ["O", 0.2077, 0.0053, 0.7349], ["Zn", 0.7964, 0.7998, 0.8929], ["O", 0.6347, 0.0862, 0.9101], ["Zn", 0.5193, 0.157, 0.6779], ["O", 0.4029, 0.2705, 0.8379], ["Zn", 0.6012, 0.5051, 0.6685], ["Al", 0.8325, 0.9861, 0.9486], ["O", 0.6983, 0.3191, 0.8547], ["O", 0.9755, 0.4717, 0.9636], ["Al", 0.8119, 0.9746, 0.84], ["O", 0.1031, 0.7239, 0.7582], ["O", 0.5786, 0.5051, 0.8103], ["O", 0.8881, 0.9549, 0.7578], ["Zn", 0.9404, 0.6046, 0.735], ["O", 0.945, 0.1697, 0.7066], ["Zn", 0.1816, 0.941, 0.6852], ["Zn", 0.6795, 0.3744, 0.8902], ["Zn", 0.8288, 0.4917, 0.9464], ["Zn", 0.3608, 0.1404, 0.8005], ["O", 0.5991, 0.5716, 0.7466], ["Zn", 0.8247, 0.3352, 0.7699], ["O", 0.7696, 0.444, 0.7473], ["Zn", 0.627, 0.1249, 0.844], ["Zn", 0.7464, 0.0943, 0.7182], ["O", 0.882, 0.7384, 0.7233], ["Zn", 0.0593, 0.3353, 0.7267], ["Zn", 0.0255, 0.8359, 0.8449], ["Al", 0.8269, 0.3784, 0.687], ["O", 0.647, 0.6346, 0.9074], ["Zn", 0.5285, 0.0846, 0.7681], ["O", 0.8949, 0.3538, 0.6566], ["Al", 0.0077, 0.6815, 0.6243], ["O", 0.8332, 0.6611, 0.9622], ["Zn", 0.4828, 0.8412, 0.6285], ["O", 0.1507, 0.2098, 0.6633], ["O", 0.9923, 0.0275, 0.6088], ["O", 0.1738, 0.1798, 0.9094], ["O", 0.3488, 0.8397, 0.9157], ["O", 0.4079, 0.9188, 0.746], ["O", 0.9863, 0.4886, 0.7066], ["O", 0.4865, 0.3149, 0.901], ["Al", 0.1022, 0.6317, 0.6839], ["O", 0.6865, 0.2102, 0.6973], ["O", 0.6922, 0.8349, 0.9632], ["O", 0.8239, 0.137, 0.9617], ["O", 0.5003, 0.7948, 0.8815], ["O", 0.3562, 0.7218, 0.8336], ["O", 0.1597, 0.3337, 0.9623], ["O", 0.0431, 0.4779, 0.8269], ["Zn", 0.5966, 0.3352, 0.8238], ["Zn", 0.8628, 0.1068, 0.7731], ["O", 0.5272, 0.51, 0.6089], ["Zn", 0.0119, 0.8151, 0.945], ["Zn", 0.0566, 0.3135, 0.8288], ["O", 0.0178, 0.956, 0.6895], ["O", 0.7538, 0.4915, 0.6878], ["Zn", 0.0782, 0.4396, 0.6365], ["O", 0.1916, 0.5758, 0.6634], ["Al", 0.8373, 0.014, 0.6222], ["O", 0.2296, 0.328, 0.7419], ["O", 0.8698, 0.6333, 0.8531], ["O", 0.9149, 0.0902, 0.8126], ["O", 0.4384, 0.3368, 0.7119], ["Zn", 0.1808, 0.3553, 0.777], ["O", 0.1846, 0.7817, 0.7047], ["Zn", 0.1652, 0.164, 0.9475], ["O", 0.3637, 0.6255, 0.7182], ["Zn", 0.3749, 0.637, 0.6787], ["O", 0.5055, 0.8233, 0.6655], ["O", 0.7595, 0.3982, 0.8008], ["O", 0.3201, 0.166, 0.6091], ["O", 0.1755, 0.8269, 0.9629], ["O", 0.6922, 0.8534, 0.6097], ["Zn", 0.1727, 0.1467, 0.8393], ["O", 0.8413, 0.9756, 0.9139], ["O", 0.344, 0.0191, 0.6648], ["O", 0.4822, 0.9929, 0.6098], ["O", 0.5044, 0.306, 0.6594], ["Al", 0.3303, 0.8302, 0.9503], ["O", 0.3301, 0.1747, 0.9625], ["O", 0.4501, 0.0198, 0.8667], ["O", 0.4713, 0.2375, 0.7687], ["O", 0.1558, 0.8309, 0.61], ["Zn", 0.0604, 0.0011, 0.8922], ["O", 0.6514, 0.3142, 0.9605], ["Zn", 0.6627, 0.662, 0.9453], ["O", 0.2914, 0.4788, 0.9068], ["O", 0.9909, 0.9946, 0.9624], ["O", 0.1716, 0.0773, 0.8033], ["Zn", 0.1619, 0.1802, 0.6251], ["Zn", 0.0528, 0.7456, 0.7925], ["O", 0.3646, 0.6696, 0.6091], ["Zn", 0.3229, 0.5064, 0.9467], ["Zn", 0.8798, 0.7216, 0.6834], ["Al", 0.9913, 0.0962, 0.6794], ["Al", 0.1732, 0.6382, 0.8403], ["Zn", 0.6353, 0.4547, 0.7743], ["Zn", 0.6979, 0.6858, 0.6241], ["Zn", 0.3215, 0.9947, 0.6263], ["Zn", 0.3257, 0.205, 0.7409], ["Zn", 0.7824, 0.2865, 0.6262], ["Zn", 0.4117, 0.4935, 0.7308], ["O", 0.7553, 0.0737, 0.8576], ["O", 0.0044, 0.5287, 0.6101], ["Zn", 0.3627, 0.5136, 0.6266], ["Zn", 0.5034, 0.3244, 0.6213], ["O", 0.4786, 0.9782, 0.9646], ["O", 0.1753, 0.3599, 0.6115], ["O", 0.0139, 0.6907, 0.6605], ["O", 0.8245, 0.1542, 0.6082], ["Zn", 0.4838, 0.3142, 0.9415], ["Zn", 0.6393, 0.1359, 0.9468], ["Zn", 0.8688, 0.473, 0.8348], ["O", 0.671, 0.8855, 0.7169], ["O", 0.4542, 0.5471, 0.855], ["Zn", 0.3777, 0.1516, 0.8745], ["O", 0.9871, 0.2881, 0.9076], ["Zn", 0.7316, 0.7687, 0.7391], ["Zn", 0.6831, 0.8559, 0.6766], ["O", 0.4927, 0.0695, 0.8105], ["O", 0.6653, 0.805, 0.8327], ["O", 0.4165, 0.4977, 0.6632], ["O", 0.8428, 0.4815, 0.9091], ["Zn", 0.3591, 0.9088, 0.8322], ["Al", 0.4937, 0.9422, 0.894], ["Zn", 0.9894, 0.3316, 0.9444], ["O", 0.1261, 0.2659, 0.8603], ["Zn", 0.3364, 0.3024, 0.6771], ["O", 0.8443, 0.0173, 0.6576], ["O", 0.6638, 0.3263, 0.6069], ["O", 0.4905, 0.4938, 0.9605], ["Al", 0.413, 0.4326, 0.8273], ["O", 0.3291, 0.6748, 0.9625], ["O", 0.1411, 0.6349, 0.8755], ["O", 0.9063, 0.9201, 0.8614]]}, "definitions": "The barrier for holes is the channel's valence edge less the insulator's, and that for electrons is the insulator's conduction edge less the channel's. By our own rule, the glass's valence edge passes over one filled level for every 20 anions, which in oxides usually puts it 0.2 to 0.7 eV under the highest, and with nitrogen can put it further. Its conduction edge passes over up to as many empty levels that are spread over fewer than ten atoms.", "run_times": ["r²SCAN and HSE06 on the channel's crystal (4 atoms): 11 s on 16 vCPUs (Intel Xeon).", "melt, quench and vibrations of the glass with PET-MAD, 6 runs (147 atoms): 2,968 to 3,508 s each on 4 vCPUs (AMD EPYC, Intel Xeon).", "r²SCAN relaxation of the glass in the DFT code, 6 runs (147 atoms): 330 to 1,006 s each on 16 vCPUs (Intel Xeon).", "levels of the glass in the DFT code, once with HSE06 and twice with dielectric-dependent PBE0, 6 runs (147 atoms): 983 to 1,627 s each on 16 vCPUs (Intel Xeon).", "melt and quench of the insulator on the channel with PET-MAD, 10 runs (324 atoms): 798 to 3,679 s each on 16 vCPUs (AMD EPYC, Intel Xeon).", "r²SCAN relaxation of the stack in the DFT code, 10 runs (414 atoms): 394 to 1,467 s each on 16 vCPUs (Intel Xeon)."]}